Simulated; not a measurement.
{"step": "ring-C6* → chain-C6*", "abbreviations": {"ring-C6": "a ring of bare carbon atoms, C6", "chain-C6": "a chain of bare carbon atoms, C6"}, "face": "tetragonal MoSi₂(112)", "about": "Part of a survey of atoms and small clusters of C, B, Si and P, some with N or O, which a precursor or co-reactant might leave in the thermal atomic layer deposition of MoSi2 on itself. The slab was cut from the crystal at rev-vdW-DF2's lattice (a = 3.215, c = 7.867 Å), and is 8.3 Å thick, with its lowest 57% of atoms held and Si outermost. In rev-vdW-DF2 it had the lowest surface energy of 19 endings of 9 low-index faces that aren't polar, each in its smallest cell, at chemical potentials midway between those of the film's equilibria with its two neighbouring solids. In rev-vdW-DF2's tests of this slab with Cl, CO and an adatom, a finer k-mesh than the energies' moved an energy of adsorption by up to 0.02 eV (1.8%), a wider cell (where the site was the same) by 0.03 eV (2.3%), and more held layers by 0.09 eV (7.4%), where the percentages are of those energies' mean size. Its outer atoms shift off their symmetric places, in patterns that lie within 0.02 eV a cell of one another. The film is taken to be this form of the crystal, though it may grow in another, or be amorphous.", "method": "Plane-wave PAW DFT in our DFT code. rev-vdW-DF2 made the structures and vibrations, from starts that learned potentials proposed, and r²SCAN+rVV10, optB88-vdW and RPBE are single points on those structures. optB88-vdW is close kin to rev-vdW-DF2, so their agreement shows little, and RPBE has no dispersion, so it binds large fragments too weakly. A star marks what is adsorbed. Each fragment is alone in its cell on a clean face, where a film that grows is crowded and rough. Energies are electronic, with no zero-point energy unless they say so. The slab is Mo24Si60, with its lowest 48 atoms held, in a cell of 1.24 nm² by 22.5 Å, with a dipole correction. Its k-mesh is 2×2 shifted for structures and 3×3 for energies, which are extrapolated from a Gaussian smearing of 0.2 eV. Each energy had a search for lower electronic states. rev-vdW-DF2's also tested for a magnet, and the other methods have spin only where it found one. Wavenumbers are with the slab held still, so by the reduced mass the stretch of a bond to one of its atoms is too low, by up to about half where that atom is much the lighter. Reactants and products are each at their lowest found, and apart, from runs that aren't among those timed here. Atoms count as bonded within 1.22 times the sum of their covalent radii plus 0.1 Å, and hollows of different stacking aren't told apart.", "search": "The learned potential PET-MAD began 18 scans and 40 guesses with the bonds half made, and refined the lowest, which it also tried at 24 other places. Another learned potential climbed from 32 copies of the lowest tops. DFT tried 2 of the lowest paths, and a lower one may exist. Moves between sites and conformers are taken to be faster than the step. One calculator jumped between all these structures, which is the likely cause of any warning on its trajectory's energy.", "known_errors": ["Against 15 barriers of small molecules on Ru, Rh, Ir and NiAl, derived from measurements (three are those of functionals that match molecular beams, one of them RPBE), the mean absolute error was 0.41 eV (46% of the mean size) in rev-vdW-DF2, 0.50 (55%) in r²SCAN+rVV10, 0.35 (39%) in optB88-vdW and 0.16 (18%) in RPBE. On average rev-vdW-DF2 put the 7 from the gas 0.56 eV (77%) too low, the 5 splittings on the surface 0.29 eV (31%) too low and the 3 recombinations 0.28 eV (22%) too high. In rev-vdW-DF2, 29 differences between them of over 0.2 eV (0.87 on average) were 58% off, and 86% had the right sign. So rev-vdW-DF2 missed our pass mark (0.2 eV and 25%, with differences under 50% off and 85% right in sign). RPBE met it. Trends between faces are barely tested. No measured case had a halogen, a precursor or a large ligand, or was on Mo or a silicide.", "No measured case had B, Si, P, a bare cluster or a C–C scission, and the error in an energy of formation grows with each atom.", "A random 162 steps were searched again on PET-MAD alone, about three times as hard and from another seed. In rev-vdW-DF2 its top was over 0.1 eV lower (about 14% of a typical barrier) in 24, and that much higher in 11. Only 10 of the lower ones were converged saddles that lead to the products, and those were at most 0.5 eV lower.", "As a test of the program alone, VASP made r²SCAN+rVV10 single points on the same structures for 1099 steps of smaller fragments without spin. Its barriers differed from our DFT code's by a mean 0.004 eV (0.6% of their mean size), and by at most 0.03."], "outcome": "The top is a saddle that was converged on DFT's forces, with a negative curvature along its mode. DFT relaxations from its two sides gave the structures before and after it. Those could stop at 0.05 eV/Å, so either may be a shelf and no true minimum.", "top_above_the_reactants_eV": {"rev-vdW-DF2": 0.97, "r²SCAN+rVV10": 1.0, "optB88-vdW": 0.83, "RPBE": 0.92, "range": "0.17 eV, 18% of their mean size (0.17 eV without RPBE)"}, "reaction_energy_eV": {"rev-vdW-DF2": -2.14, "r²SCAN+rVV10": -2.27, "optB88-vdW": -2.11, "RPBE": -1.98, "range": "0.29 eV, 14% of their mean size (0.16 eV without RPBE)", "signs": "agree"}, "rates": {"about": "By transition-state theory, at kT/h over the highest in free energy of the top and the two sides, with no tunnelling, diffusion or count of equivalent paths. Where two fragments meet, a constant is per site, and is to be multiplied by both coverages. The adsorbate's atoms vibrate harmonically on a rigid slab, with imaginary modes and those under 50 cm⁻¹ raised to that, which understates the entropy of what is loosely bound.", "°C": [200, 300, 400], "forward": {"rev-vdW-DF2_zero_point_change_to_the_top_eV": -0.07, "rev-vdW-DF2_prefactor_over_the_top_at_300_°C_per_s": "1.1e+13", "log10_rate_constant_per_s": {"rev-vdW-DF2": [3.3, 5.1, 6.3], "r²SCAN+rVV10": [3.0, 4.8, 6.1], "optB88-vdW": [4.9, 6.3, 7.4], "RPBE": [3.9, 5.5, 6.7], "range": [1.9, 1.5, 1.3], "range_without_RPBE": [1.9, 1.5, 1.3]}}, "backward": {"rev-vdW-DF2_zero_point_change_to_the_top_eV": -0.06, "rev-vdW-DF2_prefactor_over_the_top_at_300_°C_per_s": "3.4e+13", "log10_rate_constant_per_s": {"rev-vdW-DF2": [-19.1, -13.3, -9.2], "r²SCAN+rVV10": [-20.8, -14.7, -10.4], "optB88-vdW": [-17.2, -11.7, -7.9], "RPBE": [-16.7, -11.4, -7.6], "range": [4.1, 3.3, 2.8], "range_without_RPBE": [3.6, 3.0, 2.5]}}}, "in_rev-vdW-DF2": {"apart": {"ring-C6*": "C to 1 Si (×4); C to 1 Mo (×2)", "chain-C6*": "C to 1 Mo and 2 Si; C to 1 Mo and 1 Si (×3); C to 1 Si; C to 2 Si"}, "along_the_path": {"before": {"eV_against_the_top_on_the_structures_mesh": -0.7, "parting_C1–C6_Å": 1.49, "bonded": "C to 1 Si (×2); C to 1 Mo and 1 Si (×3)"}, "top": {"eV_against_the_top_on_the_structures_mesh": 0.0, "parting_C1–C6_Å": 2.25, "bonded": "C to 1 Si (×2); C to 1 Mo and 1 Si (×3)"}, "after": {"eV_against_the_top_on_the_structures_mesh": -0.47, "parting_C1–C6_Å": 3.1, "bonded": "C to 1 Si; C to 1 Mo and 1 Si (×4)"}}, "at_the_top": {"bonds_to_the_slab_Å": {"C1–Si(s)": [1.85], "C3–Si(s)": [1.84], "C4–Si(s)": [1.93], "C4–Mo(s)": [2.38], "C5–Si(s)": [1.89], "C5–Mo(s)": [2.29], "C6–Si(s)": [1.78], "C6–Mo(s)": [2.26]}, "own_bonds_Å": {"C1–C2": 1.27, "C2–C3": 1.37, "C3–C4": 1.48, "C4–C5": 1.46, "C5–C6": 1.38}, "bader_charge_e": -3.93, "bader_charges_e": {"C1": -0.69, "C2": -0.21, "C3": -0.66, "C4": -0.7, "C5": -0.7, "C6": -0.98}, "work_function_eV": {"clean": 4.58, "with_it": 4.9}, "d_band_centre_of_the_bonded_atoms_when_clean_eV": -0.28, "largest_move_of_a_slab_atom_Å": 1.36, "wavenumbers_cm-1": "269i 208 301 313 350 375 419 438 501 564 608 705 823 972 1068 1196 1341 1756", "structure_Å": "C1 0.00 0.00 1.83; C2 0.69 -1.05 2.06; C3 1.62 -1.92 1.54; C4 2.93 -1.37 1.12; C5 2.93 0.08 0.98; C6 1.75 0.70 0.61; Si(s) -1.13 0.62 0.50; Si(s) 0.86 -2.66 0.04; Mo(s) 2.28 -0.71 -1.08; Si(s) 4.47 -1.84 0.05; Si(s) 4.54 0.59 0.13; Si(s) 1.32 2.05 -0.47"}}, "notes_on_the_results": {"doubts": ["The top moves an atom of the slab by 1.36 Å, so it doesn't simply lie on the face as that was cut."]}, "run_times": ["a search for a fragment's poses with the learned potential PET-MAD (90 atoms): 701 s on 16 vCPUs (Intel Xeon).", "a search for a step's saddles with the learned potential PET-MAD (90 atoms): 709 s on 16 vCPUs (Intel Xeon).", "rev-vdW-DF2 search for a saddle and its ends in our DFT code, with the learned potential PET-MAD choosing the steps (90 atoms): 1,472 s on 16 vCPUs (Intel Xeon).", "rev-vdW-DF2 relaxation of a slab in our DFT code (84 atoms): 23 s on 16 vCPUs (AMD EPYC).", "rev-vdW-DF2 single point on a slab in our DFT code, with a search for lower electronic states, 3 runs (84 to 90 atoms): 14 to 468 s each on 16 vCPUs (AMD EPYC, Intel Xeon).", "r²SCAN+rVV10 single point on a slab in our DFT code, with a search for lower electronic states, 2 runs (84 to 90 atoms): 67 to 321 s each on 16 vCPUs (AMD EPYC, Intel Xeon).", "optB88-vdW single point on a slab in our DFT code, with a search for lower electronic states, 2 runs (84 to 90 atoms): 36 to 62 s each on 16 vCPUs (AMD EPYC, Intel Xeon).", "RPBE single point on a slab in our DFT code, with a search for lower electronic states, 2 runs (84 to 90 atoms): 15 to 50 s each on 16 vCPUs (AMD EPYC, Intel Xeon).", "searches for saddles and their ends with a learned potential, and not DFT (90 atoms): 22 s on one shared H100.", "rev-vdW-DF2 force constants of an adsorbate by finite differences in our DFT code (90 atoms): 901 s on 16 vCPUs (Intel Xeon)."]}